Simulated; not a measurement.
{"formula": "Ca8Rh2Sn", "space_group": "C2/m", "property": "plasma frequency and Fermi velocity", "method": {"name": "r²SCAN", "program": "The DFT code and BoltzTraP2 26.3.1", "known_error": "In our tests on 28 metals, its plasma frequencies missed the measured ones by 13% in the median and were mostly too high, most of all in the magnets Fe and FeSn, at 1.7 and 2.6 times the measured."}, "notes": ["BoltzTraP2 interpolated the bands from 3677 irreducible k-points. The sums over the Fermi surface are at 300 K, without spin–orbit coupling. The plasma frequency is Drude's, unscreened. All electrons are taken to have one mean free path λ, which isn't calculated. Correlations that make electrons heavier are left out."], "structure": {"cell": {"a": 9.113, "b": 13.453, "c": 5.526, "beta": 103.36}, "sites": [["Ca", "4g", 0, 0.2454, 0], ["Ca", "4i", 0.3791, 0, 0.2015], ["Ca", "8j", 0.1931, 0.1345, 0.5765], ["Rh", "4h", 0, 0.3178, 0.5], ["Sn", "2a", 0, 0, 0]], "relaxed_in": "r²SCAN", "starting_structure": "a calculated one from the Alexandria database"}, "values": {"plasma_frequency_eV": 2.18, "rms_fermi_velocity_1e5_m_per_s": 3.0, "resistivity_times_mean_free_path_1e-16_ohm_m2": 33.9, "lowest_plasma_frequency_eV": 1.9, "highest_plasma_frequency_eV": 2.65, "resistivity_times_mean_free_path_along_best_axis_1e-16_ohm_m2": 23.7, "resistivity_times_mean_free_path_along_worst_axis_1e-16_ohm_m2": 44.3}, "ground_state": {"method": "r²SCAN", "program": "dft", "energy_above_hull_meV_per_atom": 71, "magnetic_order": "none"}, "notes_on_the_results": {"notes": ["The plasma frequency is 2.65 eV along c, 1.91 along b and 1.90 normal to the bc plane, with a root mean square of 2.18. On their own k-mesh, these sums have 0.61 states per eV and atom at the Fermi level.", "The resistivity times λ is 23.7 × 10⁻¹⁶ Ω m² at 6° from c, 42.3 at 6° from the normal to the bc plane and 44.3 along b, with a harmonic mean of 33.9."]}, "run_times": {"this_property": ["r²SCAN single point with band energies, 11 runs (11 atoms, 160 k-points): from 9 s (bands at 72 k-points) to 79 s (bands at 1,412 k-points) on 16 vCPUs, summing to 5.8 min.", "BoltzTraP2, band interpolation and Boltzmann transport, 4 runs (11 atoms, 6 bands): from 2 s (191 irreducible k-points) to 11 s (1,412 irreducible k-points) on 4 vCPUs (Intel Xeon), summing to 20 s.", "BoltzTraP2, band interpolation and Boltzmann transport (11 atoms, 6 bands, 3,677 irreducible k-points): 2.5 min on 32 vCPUs (AMD EPYC).", "Together these used 2.9 vCPU-hours."]}}